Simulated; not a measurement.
{"formula": "BaCu2GeS4", "space_group": "P3_121", "property": "refractive index and optical absorption", "method": {"name": "r²SCAN by independent particles, moved to HSE06's gap, without excitons, local fields, phonons or spin–orbit coupling", "program": "dft", "known_error": "In our tests on 54 crystals with direct gaps over 1.2 eV, it missed the refractive index measured below the gap by 3% on average, while Abbe numbers were about a quarter too high, and absorption near the edge was often only half the measured."}, "notes": ["The onsets share the error of HSE06's gap. In our tests on 80 compounds of Cu or Ag, HSE06 missed the measured gap by 0.35 eV on average, and was usually too narrow.", "The remaining notes are on the crystal's structure and ground state.", "A measured crystal that otherwise matches it is reported with a distortion to a lower symmetry, which the calculated one lacks.", "r²SCAN puts Cu's and Ag's filled d levels too high, so such a compound's gap is typically 0.6 to 1.1 eV too narrow, and can close."], "values": {"refractive_index_at_long_wavelengths": 2.52, "electronic_permittivity": 6.35, "refractive_index_at_589_nm": 2.74, "refractive_index_at_589_nm_by_polarisation": {"across c": 2.75, "along c": 2.72}, "birefringence_at_long_wavelengths": 0.007, "birefringence_at_589_nm": 0.03, "abbe_number": null, "onset_of_direct_absorption_at_1_per_μm_eV": 2.43, "onset_above_band_gap_eV": 0.05, "onset_of_direct_absorption_at_10_per_μm_eV": 3.0, "direct_absorption_at_589_nm_per_μm": 0, "efficiency_of_an_ideal_solar_cell_0.5_μm_thick_by_direct_absorption_percent": 13.2}, "structure": {"cell": {"a": 6.229, "c": 15.446}, "sites": [["Ba", "3a", 0.4318, 0, "1/3"], ["Cu", "6c", 0.0684, 0.4218, 0.4221], ["Ge", "3b", 0.2886, 0, "5/6"], ["S", "6c", 0.0461, 0.5306, 0.0528], ["S", "6c", 0.0944, 0.7632, 0.498]], "relaxed_in": "r²SCAN", "starting_structure": "a measured one from the Crystallography Open Database"}, "ground_state": {"method": "r²SCAN", "program": "dft", "energy_above_hull_meV_per_atom": 0, "magnetic_order": "none"}, "notes_on_the_results": {"notes": ["Every transition is moved up by 0.94 eV, which makes the least direct gap 2.40 eV, as in HSE06. That is also its band gap, to within 0.02 eV.", "The transition across r²SCAN's least direct gap, at Γ, is allowed: its Kane energy 2|p|²/m is 3.13 eV, as a mean over polarisations (4.7 across c and 0.00 along c). That is summed over the 2 transitions within about 0.03 eV of the lowest.", "Some polarisation reaches 1 per μm at 2.42 eV, and at 2.62 eV all of them do, a spread of 0.20 eV. By axis, it is first reached at 2.42 eV across c and 2.62 eV along c.", "Up to 9 eV, the mean ε₂, smoothed, has 5 peaks, of which the lowest in energy and the most prominent are 5.1 at 3.4 eV, 5.8 at 4.6 eV, 6.6 at 6.6 eV and 8.0 at 7.7 eV.", "The mean index rises by 0.2705 from 656 to 486 nm, for an Abbe number of 6.5, which doesn't count, since the crystal absorbs at or near those wavelengths.", "Sunlight (AM1.5G) offers 7.6 mA/cm² above the band gap of 2.39 eV, of which a film 500 nm thick on a mirror, with no reflection at its front, absorbs 6.9. With only the radiative loss of a perfect absorber with that gap, a film's efficiency would be 13.2%.", "The remaining notes are on the crystal's structure and ground state.", "The crystal's relaxation began in space group P3_1 with 24 atoms in the primitive cell, and ended within 0.03 Å of the higher symmetry of space group P3_121."]}, "run_times": {"this_property": ["HSE06 single point with band energies (24 atoms, 36 k-points, bands at 1 k-point): 1.9 min on 16 vCPUs (AMD EPYC).", "r²SCAN single point with independent-particle optics, 2 runs (24 atoms, 50 k-points): 45 s (1 k-point for the optics, 50 empty bands) and 30 min (113 empty bands) on 4 vCPUs (AMD EPYC).", "Together these used 2.6 vCPU-hours."]}}